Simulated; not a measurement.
{"formula": "TiN", "space_group": "Fm-3m", "property": "sound speeds, the Debye temperature, and rough estimates of the thermal conductivity", "method": {"name": "Christoffel's equation for sound, starting from the crystal as relaxed in optB88-vdW", "program": "VASP 6.6.1", "run_in": "optB88-vdW", "by_quantity": ["Debye temperature, longitudinal speed of sound, transverse speed of sound: optB88-vdW, from the elastic constants"], "in_general": "The elastic constants, from strained cells in the ground state's own method, give the speeds and the Debye temperature. Cahill's model gives the conductivity of a glass, and Slack's formula a rough one for the crystal, with no scattering calculated and the anharmonicity guessed from Poisson's ratio. In our test on 51 measured crystals, with r²SCAN's elastic constants, Slack's was typically off by a factor of 2.6, either way. The ground state's own program gives the stresses. Our own scripts fit the elastic constants to them, and apply the published formulas."}, "structure": {"cell": {"a": 4.243}, "sites": [["Ti", "4a", 0, 0, 0], ["N", "4b", 0.5, 0.5, 0.5]], "relaxed_in": "optB88-vdW", "starting_structure": "a measured one from the Crystallography Open Database"}, "values": {"longitudinal_sound_speed_of_a_polycrystal_in_km/s": 10.01, "shear_sound_speed_of_a_polycrystal_in_km/s": 5.95, "Debye_mean_of_the_sound_speeds_in_km/s": 6.57, "highest_sound_speed_in_any_direction_in_km/s": 10.56, "lowest_sound_speed_in_any_direction_in_km/s": 5.54, "acoustic_impedance_of_a_polycrystal_in_MRayl": 53.9, "Debye_temperature_from_the_elastic_constants_in_K": 922, "least_lattice_thermal_conductivity_at_300_K_by_Cahill's_model_in_W/(m_K)": 1.7, "lattice_thermal_conductivity_at_300_K_by_Slack's_formula_in_W/(m_K)": null}, "notes_on_the_results": {"notes": ["Sound, from the elastic constants by VASP's optB88-vdW: in a polycrystal 10.01 km/s lengthwise and 5.95 in shear, from a bulk modulus of 285 GPa, a shear modulus of 191 GPa and a density of 5.38 g/cm³. Its acoustic impedance is 53.9 MRayl.", "The three waves' speeds in km/s are 10.56, 5.54 and 5.54 along a. Over all directions they range from 5.54 to 10.56.", "Debye temperature: 922 K, from a mean speed of 6.57 km/s, which is over the single crystal's directions and weights the slowest waves most.", "Cahill's model gives 1.70 W/(m K) at 300 K for the conductivity that its lattice would have as a glass, which is roughly the least that it could have.", "In optB88-vdW it is a metal, whose electrons carry and scatter heat, so Slack's estimate is left out."]}, "run_times": {"this_calculation": ["The learned potential PET-OMat, finite-difference Hessian to precondition DFT's relaxation, 2 runs (2 atoms): 1 s each on 4 vCPUs (AMD EPYC).", "VASP, optB88-vdW relaxation in a fixed cell for the elastic constants, 2 runs (2 atoms, 27×27×27 k-mesh, 1 step): 1.7 to 2.0 min each on 16 vCPUs (AMD EPYC).", "Together these used 59 vCPU-minutes."]}}